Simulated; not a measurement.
{"formula": "NaCaFe2Si4O12", "space_group": "P1", "property": "Bader charges", "method": {"name": "r²SCAN+U (U = 2.5 eV on Fe), with Bader's analysis of the density", "program": "our DFT code", "known_error": "In our tests on over 100 crystals, our DFT code's and VASP's mean charges of an element differed by 0.01 e in the median, and by about 0.3 e at most, in perchlorates, where our DFT code's match a calculation with all the electrons."}, "notes": ["Sites are numbered by element in the order of the structure's list, and are given only where an element's atoms differ by 0.05 e or more.", "A Bader charge is not an oxidation state: in a salt it's usually smaller, and in an alloy it also counts how the atoms share the space.", "Our own script averages the atoms' charges, and gives any maximum of the density on a bond between two like atoms of a non-metal or metalloid to those atoms.", "The remaining notes are on the crystal's structure and ground state.", "In our tests on oxides, the gap in r²SCAN with a U missed measured ones by 0.5 eV on average, and was about as often too wide as too narrow.", "r²SCAN+U can choose the wrong magnetic order, or give one to a crystal that really has none.", "With a U, an order of the d orbitals can distort a crystal far more than it really does."], "caution": "The crystal's structure or ground state is in some doubt; see the notes after the results.", "values": {"mean_charges_e": {"Na": 0.89, "Ca": 1.63, "Fe": 1.77, "Si": 3.32, "O": -1.61}, "charges_of_unlike_sites_e": {"Fe1": 1.53, "Fe2": 2.01, "O1": -1.6, "O2": -1.55, "O3": -1.7, "O4": -1.69, "O5": -1.57, "O6": -1.56, "O7": -1.56, "O8": -1.57, "O9": -1.7, "O10": -1.7, "O11": -1.56, "O12": -1.6}, "mean_basin_volumes_Å3": {"Na": 8.0, "Ca": 11.6, "Fe": 8.4, "Si": 2.8, "O": 14.4}}, "structure": {"cell": {"a": 5.29, "b": 6.563, "c": 6.64, "alpha": 84.57, "beta": 77.97, "gamma": 77.97}, "sites": [["Na", "1a", 0, 0, 0], ["Ca", "1a", 0.5083, 0.6037, 0.4039], ["Fe", "1a", 0.0055, 0.3942, 0.6105], ["Fe", "1a", 0.4985, 0.201, 0.8029], ["Si", "1a", 0.0196, 0.4977, 0.082], ["Si", "1a", 0.4925, 0.1039, 0.319], ["Si", "1a", 0.5122, 0.6819, 0.9019], ["Si", "1a", 0.9841, 0.9232, 0.5038], ["O", "1a", 0.0701, 0.6896, 0.5907], ["O", "1a", 0.1215, 0.3299, 0.906], ["O", "1a", 0.248, 0.6396, 0.0738], ["O", "1a", 0.2589, 0.9656, 0.3432], ["O", "1a", 0.413, 0.2689, 0.4981], ["O", "1a", 0.4399, 0.9153, 0.8074], ["O", "1a", 0.5651, 0.1924, 0.0861], ["O", "1a", 0.5905, 0.5021, 0.7374], ["O", "1a", 0.7474, 0.6625, 0.0357], ["O", "1a", 0.7561, 0.93, 0.3641], ["O", "1a", 0.8844, 0.1027, 0.6693], ["O", "1a", 0.9299, 0.4105, 0.3112]], "relaxed_in": "r²SCAN+U (U = 2.5 eV on Fe)", "starting_structure": "a calculated one from the Materials Project"}, "ground_state": {"method": "r²SCAN+U", "program": "our DFT code", "energy_above_hull_meV_per_atom": 1, "magnetic_order": "antiferromagnetic"}, "notes_on_the_results": {"notes": ["The remaining notes are on the crystal's structure and ground state.", "The crystal's relaxation began in space group C2 with 20 atoms in the primitive cell, and didn't keep that symmetry.", "The pattern of the opposed spins is in doubt, since the order that was lowest in rougher runs seems to lack a change of structure by which the ground state gained."]}, "run_times": {"this_property": ["Our DFT code, r²SCAN+U single point with Bader charges (40 atoms, 120 k-points, spin-polarised): 3.8 min on 16 vCPUs (Intel Xeon)."]}}